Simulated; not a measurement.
{"formula": "KCuCrF6", "space_group": "Pnma", "property": "magnetic ordering temperature, exchange couplings and magnons", "method": {"name": "r²SCAN+U (U = 3 eV on Cu and 1 eV on Cr) fit to collinear orders' energies, with a classical Monte Carlo", "program": "The DFT code and UppASD 6.0.2", "known_error": "On oxides and fluorides with a U it was mostly too low, and came within a quarter of the measured ordering temperature for 7 of 9 in our first test but only 1 of 11 in a second, where it gave 0.1 to 2 times the measured one, and it was far too high for a ferromagnetic iodide."}, "notes": ["These values belong to the calculated collinear order, which may well not be the real one, and another order would have others.", "The couplings are from the energies of collinear orders, with the relaxed crystal held. 13 runs were made, in cells of up to 72 atoms. The k-meshes have 12 to 24 points.", "The Curie–Weiss temperature is much rougher than an ordering temperature, and can have the wrong sign where couplings compete.", "With a U the couplings and magnons may still be too strong. Classical spins order too low, which can hide that in the temperature.", "The remaining notes are on the crystal's structure and ground state.", "A measured crystal that otherwise matches it is reported with a distortion to a lower symmetry, which the calculated one lacks.", "In our tests on five chlorides and bromides, the gap in r²SCAN with a U was up to 1.5 eV too narrow. We have tested no fluoride, whose gap may be several eV too narrow.", "r²SCAN+U can choose the wrong magnetic order, or give one to a crystal that really has none."], "caution": "Some of these results are doubtful; see the notes after them.", "structure": {"cell": {"a": 6.718, "b": 7.279, "c": 9.881}, "sites": [["K", "4c", 0.0009, 0.25, 0.3866], ["Cu", "4c", 0.1767, 0.25, 0.7364], ["Cr", "4a", 0, 0, 0], ["F", "4c", 0.0866, 0.25, 0.0211], ["F", "4c", 0.417, 0.25, 0.833], ["F", "8d", 0.1127, 0.5044, 0.8234], ["F", "8d", 0.2484, 0.067, 0.5721]], "relaxed_in": "r²SCAN+U (U = 3 eV on Cu and 1 eV on Cr)", "starting_structure": "a measured one from the Crystallography Open Database"}, "values": {"neel_temperature_K": null}, "ground_state": {"method": "r²SCAN+U", "program": "dft", "energy_above_hull_meV_per_atom": 0, "magnetic_order": "antiferromagnetic"}, "notes_on_the_results": {"notes": ["Without a U, this fit gave KCuF₃ five times its measured temperature, so with spins on Cu none of the figures below is given as a value.", "They are fitted to E = −Σ J e·e over pairs of unit vectors, so a positive J favours parallel spins. There are 7 couplings, out to 6.2 Å, which take in those of longer bonds. Of the couplings, 2 are too small to tell from none, and taken as none. The fit misses the energies by 0.02 meV per spin, where those energies span 10 meV per spin. The spins are Cu 1.0 and Cr 3.0 μB, by the orders' net moments. One of the orders lies 0.60 meV per spin below the calculated order.", "The chief couplings in meV, each with the first atom's number of such neighbours and how their spins lie: Cu–Cu −3.89 (2 at 3.37 Å, half opposed); Cu–Cr −3.19 (2 at 3.39 Å, opposed), −1.25 (2 at 3.67 Å, half opposed), −0.10 (2 at 5.43 Å, half opposed); Cr–Cr −0.48 (2 at 3.64 Å, parallel).", "All of one atom's couplings add up to: Cu +6.39, Cr +5.42 meV. In such a sum each counts as positive where it favours this order. In the model, parallel spins lie 9.7 meV per spin above this order, with the structure held.", "Cooled in UppASD, the model ends in a spiral or canted state, 0.63 meV per spin below this order. That gain is 17.5% of the cooled state's energy. In that state the Cu–Cu pairs at 3.37 Å that are parallel in this order have a mean cosine of −0.83, and the Cu–Cr pairs at 3.67 Å that are opposed in this order have a mean cosine of +0.59.", "In a classical Monte Carlo (UppASD) the cooled state orders at 9.2 K, against 35 K in mean field. That state isn't the collinear order that was calculated. The Curie–Weiss temperature is −27 K for these classical spins.", "With the same couplings, quantum spins that all had one S would have mean-field and Curie–Weiss temperatures (S + 1)/S times as large as these classical ones. But the model's moments differ in size, and if the real spins do too, no such factor holds.", "The remaining notes are on the crystal's structure and ground state.", "The crystal's relaxation began in space group P2_1/c with 36 atoms in the primitive cell, and ended within 0.03 Å of the higher symmetry of space group Pnma."]}, "run_times": {"this_property": ["r²SCAN+U single point, 13 runs (spin-polarised): from 16 s (36 atoms, 24 k-points) to 39 s (72 atoms, 12 k-points) on 16 vCPUs (AMD EPYC), summing to 6.1 min.", "UppASD, classical Heisenberg Monte Carlo temperature scan with the model's ground state (16 spins and 64 couplings per cell, supercells of some thousands of spins): 26 s on 16 vCPUs (Intel Xeon).", "Together these used 1.7 vCPU-hours."]}}